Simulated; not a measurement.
{"formula": "SiTe", "space_group": "C2", "property": "piezoelectric response", "method": {"name": "r²SCAN+rVV10, from the Berry phases and stresses of strained cells, the Born charges and the vibrations at Γ, at 0 K, with the response to a field in r²SCAN", "program": "dft", "known_error": "In our tests of r²SCAN on three crystals like wurtzite, d₃₃ was 2 to 20% from the measured one, and a soft crystal's coefficients, or those whose electrons' and atoms' parts largely cancel, can be much further off."}, "notes": ["The coefficients are the independent ones of one domain, in Voigt's notation, with x along a and y in the plane of a and b. e is for a held strain, and d for a free crystal. Both change sign in the inverted crystal.", "The values leave out spin–orbit coupling.", "The remaining notes are on the crystal's structure and ground state.", "Without spin–orbit coupling, a narrow gap in r²SCAN+rVV10 of a compound of Sb, Te, Hg or Tl can be too wide as well as too narrow."], "caution": "Some of these results are doubtful; see the notes after them.", "structure": {"cell": {"a": 8.525, "b": 4.097, "c": 7.482, "beta": 109.34}, "sites": [["Si", "4c", 0.1798, 0, 0.4995], ["Te", "4c", 0.0826, 0.9346, 0.7833]], "relaxed_in": "r²SCAN+rVV10", "starting_structure": "a calculated one from the Alexandria database"}, "values": {"largest_longitudinal_e_C_per_m2": 0.54, "largest_longitudinal_d_pC_per_N": null, "largest_shear_d_pC_per_N": null, "size_of_hydrostatic_d_pC_per_N": 12.8, "largest_longitudinal_g_mV_m_per_N": null, "largest_thickness_coupling_k2_percent": 4.6, "largest_shear_thickness_coupling_k2_percent": null, "largest_clamped_film_e31f_C_per_m2": 0.77, "largest_harvesting_figure_GPa": null, "e_C_per_m2": {"e14": 0.04, "e16": -0.28, "e21": -0.41, "e22": -0.51, "e23": -0.1, "e25": 0.02, "e34": 0.03, "e36": 0.01}, "d_pC_per_N": null, "elastic_constants_GPa": {"C11": 32.9, "C12": 12.5, "C13": 14.6, "C22": 89.5, "C23": 2.7, "C33": 25.4, "C44": 2.8, "C55": 14.1, "C66": 4.3, "C15": -3.2, "C25": 1.1, "C35": 1.0, "C46": 2.6}}, "ground_state": {"method": "r²SCAN+rVV10", "program": "dft", "energy_above_hull_meV_per_atom": 112, "magnetic_order": "none"}, "notes_on_the_results": {"notes": ["Strain coefficients, for a free crystal, as calculated but too unsure to count: d₁₄ = 181, d₁₆ = −173, d₂₁ = −12.8, d₂₂ = −4.0, d₂₃ = 4.0, d₂₅ = −1.7, d₃₄ = 23.6 and d₃₆ = −12.8 pC/N.", "The longitudinal e is largest in size along (x, y, z) = (0.54, 0.84, −0.04), at −0.54 C/m². Of that, −0.35 comes from the electrons with the atoms held, and −0.19 from the atoms' shifts, to which the vibration at 83 cm⁻¹ (74% Si and 26% Te, by kinetic energy) gives −0.13.", "A plate's most nearly longitudinal thickness vibration has a coupling k² of up to 4.6%, with the plate's normal along (x, y, z) = (−0.84, 0.54, 0.12). Along it, the static permittivity with the cell held is 14.4, and the stiffness against stretching is 33 GPa. A shear thickness vibration's k² is too unsure to count as a result, since a small error in the forces would change it by more than a quarter.", "In a film that its substrate holds in the plane, the transverse coefficient e₃₁,f, which is the charge on its faces for a stretch in the plane, is up to 0.77 C/m² in size, with the film's normal along (x, y, z) = (−0.84, 0.14, 0.53). With that normal, e₃₁,f is +0.77 C/m² for a stretch along (x, y, z) = (0.10, 0.99, −0.09), against +0.02 for one across that. Of the +0.77, +0.60 comes from the electrons with the atoms held, and +0.17 from the atoms' shifts, to which the vibration at 261 cm⁻¹ (82% Si and 18% Te, by kinetic energy) gives +0.51. Its square over the permittivity is too unsure to count as a result, since a small error in the forces would change that by more than a quarter.", "The strain coefficients d are too unsure to count one by one, since together they would change by more than a quarter with C₁₁, C₂₂, … C₆₆ each 1 GPa stiffer and the vibrations stiffer by their likely error. Most of that change comes from the elastic constants. So stiffened, the largest longitudinal d would be 38.7 pC/N, a plate's largest voltage coefficient g would be 272 mV m/N and the largest shear coefficient would be 88.3 pC/N. The hydrostatic coefficient, which is the polarisation that an equal pressure on all sides gives, is less sensitive, and is 12.8 pC/N in size. For a field along the polar axis, in whichever sense gives the larger result, the least of the three principal strain coefficients is −4.0 pC/N.", "Those oversensitive figures came out as follows: the shear k² 22.0%, e₃₁,f²/ε 5.0 GPa, the largest longitudinal d 83.1 pC/N, a plate's largest g 535.6 mV m/N and the largest shear coefficient 225.8 pC/N.", "The remaining notes are on the crystal's structure and ground state.", "Another structure of this formula, one from Alexandria in space group Cmc2_1, lies 54 meV per atom below the crystal."]}, "run_times": {"this_property": ["r²SCAN+rVV10 finite-difference Γ-point phonons with their ground state (4 atoms, 192 k-points): 40 s on 16 vCPUs (Intel Xeon).", "r²SCAN DFPT permittivity and Born charges with their ground state (4 atoms, 192 k-points, 1,372-point k-mesh for the density and further k-points of its own for the field's response): 35 s on 16 vCPUs (AMD EPYC).", "r²SCAN+rVV10 single point with Berry-phase polarisation, 5 runs (4 atoms, 726 k-points): 13 to 36 s each on 4 vCPUs, summing to 91 s.", "r²SCAN+rVV10 single point with Berry-phase polarisation, 4 runs (4 atoms, 726 k-points): 7 to 9 s each on 16 vCPUs (AMD EPYC), summing to 33 s.", "Together these used 35 vCPU-minutes."]}}